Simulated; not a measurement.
{"formula": "La2YScSe6", "space_group": "P2_1/c", "property": "electric field gradients and quadrupole couplings", "method": {"name": "r²SCAN+rVV10", "program": "dft", "known_error": "In our tests on 74 crystals, 83 quadrupole couplings of various elements lay typically 10% from the measured ones, and within 25% four times in five, though small ones can be far off."}, "notes": ["The gradients are for atoms at rest. Vzz is the tensor's principal value of largest size. A coupling is the size of eQVzz/h, for the isotope's tabulated quadrupole moment Q (Stone, IAEA, INDC(NDS)-0833, 2021). A site's number counts its element's sites in the structure's order.", "The remaining notes are on the crystal's structure and ground state.", "The gap in r²SCAN+rVV10 is typically 20 to 30% too narrow, by our tests."], "structure": {"cell": {"a": 6.877, "b": 7.649, "c": 12.235, "beta": 123.53}, "sites": [["La", "4e", 0.2924, 0.1023, 0.752], ["Y", "2a", 0, 0, 0], ["Sc", "2d", 0.5, 0, 0.5], ["Se", "4e", 0.1214, 0.041, 0.2575], ["Se", "4e", 0.2432, 0.6792, 0.0643], ["Se", "4e", 0.3993, 0.1901, 0.0654]], "relaxed_in": "r²SCAN+rVV10", "starting_structure": "a calculated one from the Alexandria database"}, "values": {"sites": {"La": {"Vzz_1e21_V_per_m2": -9.66, "asymmetry": 0.33, "isotope": "139La", "quadrupole_coupling_size_MHz": 48.1, "highest_NQR_line_MHz": 10.2}, "Y": {"Vzz_1e21_V_per_m2": 2.63, "asymmetry": 0.55}, "Sc": {"Vzz_1e21_V_per_m2": 1.4, "asymmetry": 0.43, "Vzz_axis": "at 76° to its shortest bond (to Se)", "isotope": "45Sc", "quadrupole_coupling_size_MHz": 7.44, "highest_NQR_line_MHz": 1.56}, "Se1": {"Vzz_1e21_V_per_m2": -3.39, "asymmetry": 0.76}, "Se2": {"Vzz_1e21_V_per_m2": -5.12, "asymmetry": 0.68}, "Se3": {"Vzz_1e21_V_per_m2": -6.9, "asymmetry": 0.28}}}, "ground_state": {"method": "r²SCAN+rVV10", "program": "dft", "energy_above_hull_meV_per_atom": 15, "magnetic_order": "none"}, "run_times": {"this_property": ["r²SCAN+rVV10 single point with electric field gradients (20 atoms, 72 k-points): 20 s on 16 vCPUs (AMD EPYC)."]}}